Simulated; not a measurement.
{"formula": "MoO2Cl2·H2O", "space_group": "Pmn2_1", "property": "Bader charges", "method": {"name": "r²SCAN+rVV10, with Bader's analysis of the density", "program": "our DFT code", "known_error": "In our tests on over 100 crystals, our DFT code's and VASP's mean charges of an element differed by 0.01 e in the median, and by about 0.3 e at most, in perchlorates, where our DFT code's match a calculation with all the electrons."}, "notes": ["Sites are numbered by element in the order of the structure's list, and are given only where an element's atoms differ by 0.05 e or more.", "A Bader charge is not an oxidation state: in a salt it's usually smaller, and in an alloy it also counts how the atoms share the space.", "Our own script averages the atoms' charges, and gives any maximum of the density on a bond between two like atoms of a non-metal or metalloid to those atoms.", "The remaining notes are on the crystal's structure and ground state.", "The gap in r²SCAN+rVV10 is typically 20 to 30% too narrow, by our tests."], "structure": {"cell": {"a": 9.088, "b": 3.864, "c": 6.831}, "sites": [["Mo", "2a", 0, 0.1929, 0], ["O", "2a", 0, 0.2403, 0.2435], ["O", "2a", 0, 0.2476, 0.6676], ["O", "2a", 0, 0.7458, 0.9695], ["H", "4b", 0.0858, 0.3271, 0.5963], ["Cl", "4b", 0.2504, 0.2696, 0.9376]], "relaxed_in": "r²SCAN+rVV10", "starting_structure": "a calculated one from the Materials Project"}, "values": {"mean_charges_e": {"Mo": 2.64, "O": -0.97, "H": 0.63, "Cl": -0.5}, "charges_of_unlike_sites_e": {"O1": -0.74, "O2": -1.22, "O3": -0.94}, "mean_basin_volumes_Å3": {"Mo": 9.8, "O": 15.6, "H": 2.2, "Cl": 29.5}}, "ground_state": {"method": "r²SCAN+rVV10", "program": "our DFT code", "energy_above_hull_meV_per_atom": 0, "magnetic_order": "none"}, "run_times": {"this_property": ["Our DFT code, r²SCAN+rVV10 single point with Bader charges (16 atoms, 168 k-points): 31 s on 4 vCPUs (AMD EPYC)."]}}